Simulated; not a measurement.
{"series": "Responses to fields and strains: Al0.67Sc0.33N with 4 La on cation sites, in a cell of 48 formula units, as a film", "what_changes": "the strain", "about": "These values are gathered from the members' own records, and the series may have further members that aren't given here. A pair of members is compared in the methods that have both. The methods disagree on it if two put it in opposite orders, each by more than any stated margin, and it's otherwise too close to tell if one is within that margin. Signs are counted likewise. A percentage is null where the mean size is within the margin. Agreement between methods doesn't show that they're right.", "quantities": [{"quantity": "the wurtzite phase's static permittivity along c", "methods_and_checks": ["DFT, for one domain at 0 K, from structures that the learned potential PET-MAD proposed. Each functional has its own relaxations. Against measurements, the static permittivity of stress-free cells in r²SCAN+rVV10 had errors of −35 to +15% (9 values) in AlN and its alloys."], "members": [{"member": "-3%", "r²SCAN+rVV10": 13.88, "r²SCAN": 13.86, "PBEsol": 14.8, "LDA": 14.71}, {"member": "-2%", "r²SCAN+rVV10": 14.19, "r²SCAN": 14.19, "PBEsol": 15.16, "LDA": 15.04}, {"member": "-1%", "r²SCAN+rVV10": 14.61, "r²SCAN": 14.62, "PBEsol": 15.63, "LDA": 15.47}, {"member": "0%", "r²SCAN+rVV10": 15.11, "r²SCAN": 15.14, "PBEsol": 16.21, "LDA": 16.01}, {"member": "1%", "r²SCAN+rVV10": 15.72, "r²SCAN": 15.75, "PBEsol": 16.95, "LDA": 16.71}, {"member": "2%", "r²SCAN+rVV10": 16.6, "r²SCAN": 16.6, "PBEsol": 18.05, "LDA": 17.81}, {"member": "3%", "r²SCAN+rVV10": 17.97, "r²SCAN": 18.04, "PBEsol": 19.4, "LDA": 18.92}], "agreement": {"margin": 0.05, "all methods": {"on_each_member's_sign": {"agree": 7, "disagree": 0}, "on_each_pair's_order": {"agree": 21, "disagree": 0}}, "r²SCAN against r²SCAN+rVV10": {"on_each_member's_sign": {"agree": 7, "disagree": 0}, "on_each_pair's_order": {"agree": 21, "disagree": 0}, "mean_difference": 0.0171, "mean_absolute_difference_as_percent_of_the_mean_size": 0.1, "mean_absolute_difference_in_changes_between_members_as_percent_of_their_mean_size": 2.0}, "PBEsol against r²SCAN+rVV10": {"on_each_member's_sign": {"agree": 7, "disagree": 0}, "on_each_pair's_order": {"agree": 21, "disagree": 0}, "mean_difference": 1.16, "mean_absolute_difference_as_percent_of_the_mean_size": 7.5, "mean_absolute_difference_in_changes_between_members_as_percent_of_their_mean_size": 14.9}, "LDA against r²SCAN+rVV10": {"on_each_member's_sign": {"agree": 7, "disagree": 0}, "on_each_pair's_order": {"agree": 21, "disagree": 0}, "mean_difference": 0.941, "mean_absolute_difference_as_percent_of_the_mean_size": 6.1, "mean_absolute_difference_in_changes_between_members_as_percent_of_their_mean_size": 8.3}}}, {"quantity": "the wurtzite phase's e33, in C/m²", "methods_and_checks": ["DFT, for one domain at 0 K, from structures that the learned potential PET-MAD proposed. Each functional has its own relaxations. Against measurements, the constants e of stress-free cells in r²SCAN+rVV10 had errors of −13 to +24% (14 values) in AlN and its alloys."], "members": [{"member": "-3%", "r²SCAN+rVV10": 1.72, "r²SCAN": 1.63, "PBEsol": 1.84, "LDA": 1.98}, {"member": "-2%", "r²SCAN+rVV10": 1.95, "r²SCAN": 1.86, "PBEsol": 2.07, "LDA": 2.21}, {"member": "-1%", "r²SCAN+rVV10": 2.17, "r²SCAN": 2.09, "PBEsol": 2.3, "LDA": 2.43}, {"member": "0%", "r²SCAN+rVV10": 2.4, "r²SCAN": 2.32, "PBEsol": 2.55, "LDA": 2.66}, {"member": "1%", "r²SCAN+rVV10": 2.63, "r²SCAN": 2.57, "PBEsol": 2.81, "LDA": 2.92}, {"member": "2%", "r²SCAN+rVV10": 2.94, "r²SCAN": 2.86, "PBEsol": 3.15, "LDA": 3.25}, {"member": "3%", "r²SCAN+rVV10": 3.27, "r²SCAN": 3.24, "PBEsol": 3.41, "LDA": 3.45}], "agreement": {"margin": 0.015, "all methods": {"on_each_member's_sign": {"agree": 7, "disagree": 0}, "on_each_pair's_order": {"agree": 21, "disagree": 0}}, "r²SCAN against r²SCAN+rVV10": {"on_each_member's_sign": {"agree": 7, "disagree": 0}, "on_each_pair's_order": {"agree": 21, "disagree": 0}, "mean_difference": -0.0729, "mean_absolute_difference_as_percent_of_the_mean_size": 3.0, "mean_absolute_difference_in_changes_between_members_as_percent_of_their_mean_size": 3.4}, "PBEsol against r²SCAN+rVV10": {"on_each_member's_sign": {"agree": 7, "disagree": 0}, "on_each_pair's_order": {"agree": 21, "disagree": 0}, "mean_difference": 0.15, "mean_absolute_difference_as_percent_of_the_mean_size": 6.1, "mean_absolute_difference_in_changes_between_members_as_percent_of_their_mean_size": 5.8}, "LDA against r²SCAN+rVV10": {"on_each_member's_sign": {"agree": 7, "disagree": 0}, "on_each_pair's_order": {"agree": 21, "disagree": 0}, "mean_difference": 0.26, "mean_absolute_difference_as_percent_of_the_mean_size": 10.7, "mean_absolute_difference_in_changes_between_members_as_percent_of_their_mean_size": 6.3}}}, {"quantity": "the wurtzite phase's d33 with its plane clamped, in pm/V", "methods_and_checks": ["DFT, for one domain at 0 K, from structures that the learned potential PET-MAD proposed. Each functional has its own relaxations. Against measurements, the constants d of stress-free cells in r²SCAN+rVV10 had errors of −22 to +28% (9 values) in AlN and its alloys."], "members": [{"member": "-3%", "r²SCAN+rVV10": 6.65, "r²SCAN": 6.3, "PBEsol": 7.67, "LDA": 7.96}, {"member": "-2%", "r²SCAN+rVV10": 7.98, "r²SCAN": 7.63, "PBEsol": 9.23, "LDA": 9.44}, {"member": "-1%", "r²SCAN+rVV10": 9.5, "r²SCAN": 9.17, "PBEsol": 11.04, "LDA": 11.14}, {"member": "0%", "r²SCAN+rVV10": 11.22, "r²SCAN": 10.92, "PBEsol": 13.16, "LDA": 13.11}, {"member": "1%", "r²SCAN+rVV10": 13.33, "r²SCAN": 13.01, "PBEsol": 15.86, "LDA": 15.75}, {"member": "2%", "r²SCAN+rVV10": 16.44, "r²SCAN": 15.95, "PBEsol": 19.77, "LDA": 19.51}, {"member": "3%", "r²SCAN+rVV10": 20.18, "r²SCAN": 20.19, "PBEsol": 23.17, "LDA": 22.03}], "agreement": {"margin": 0.05, "all methods": {"on_each_member's_sign": {"agree": 7, "disagree": 0}, "on_each_pair's_order": {"agree": 21, "disagree": 0}}, "r²SCAN against r²SCAN+rVV10": {"on_each_member's_sign": {"agree": 7, "disagree": 0}, "on_each_pair's_order": {"agree": 21, "disagree": 0}, "mean_difference": -0.304, "mean_absolute_difference_as_percent_of_the_mean_size": 2.5, "mean_absolute_difference_in_changes_between_members_as_percent_of_their_mean_size": 2.7}, "PBEsol against r²SCAN+rVV10": {"on_each_member's_sign": {"agree": 7, "disagree": 0}, "on_each_pair's_order": {"agree": 21, "disagree": 0}, "mean_difference": 2.09, "mean_absolute_difference_as_percent_of_the_mean_size": 17.1, "mean_absolute_difference_in_changes_between_members_as_percent_of_their_mean_size": 18.6}, "LDA against r²SCAN+rVV10": {"on_each_member's_sign": {"agree": 7, "disagree": 0}, "on_each_pair's_order": {"agree": 21, "disagree": 0}, "mean_difference": 1.95, "mean_absolute_difference_as_percent_of_the_mean_size": 16.0, "mean_absolute_difference_in_changes_between_members_as_percent_of_their_mean_size": 12.1}}}, {"quantity": "the wurtzite phase's thickness coupling kt², in %", "methods_and_checks": ["DFT, for one domain at 0 K, from structures that the learned potential PET-MAD proposed. Each functional has its own relaxations. Against measurements, the coupling of stress-free cells in r²SCAN+rVV10 had errors of −4 to +94% (7 values) in AlN and its alloys."], "members": [{"member": "-3%", "r²SCAN+rVV10": 8.5, "r²SCAN": 7.7, "PBEsol": 9.7, "LDA": 10.8}, {"member": "-2%", "r²SCAN+rVV10": 11.0, "r²SCAN": 10.1, "PBEsol": 12.4, "LDA": 13.5}, {"member": "-1%", "r²SCAN+rVV10": 13.7, "r²SCAN": 12.9, "PBEsol": 15.5, "LDA": 16.5}, {"member": "0%", "r²SCAN+rVV10": 16.7, "r²SCAN": 15.9, "PBEsol": 18.9, "LDA": 19.7}, {"member": "1%", "r²SCAN+rVV10": 20.1, "r²SCAN": 19.3, "PBEsol": 22.9, "LDA": 23.7}, {"member": "2%", "r²SCAN+rVV10": 24.8, "r²SCAN": 23.7, "PBEsol": 28.0, "LDA": 28.7}, {"member": "3%", "r²SCAN+rVV10": 29.3, "r²SCAN": 29.1, "PBEsol": 31.5, "LDA": 31.2}], "agreement": {"margin": 0.15, "all methods": {"on_each_member's_sign": {"agree": 7, "disagree": 0}, "on_each_pair's_order": {"agree": 21, "disagree": 0}}, "r²SCAN against r²SCAN+rVV10": {"on_each_member's_sign": {"agree": 7, "disagree": 0}, "on_each_pair's_order": {"agree": 21, "disagree": 0}, "mean_difference": -0.771, "mean_absolute_difference_as_percent_of_the_mean_size": 4.4, "mean_absolute_difference_in_changes_between_members_as_percent_of_their_mean_size": 3.0}, "PBEsol against r²SCAN+rVV10": {"on_each_member's_sign": {"agree": 7, "disagree": 0}, "on_each_pair's_order": {"agree": 21, "disagree": 0}, "mean_difference": 2.11, "mean_absolute_difference_as_percent_of_the_mean_size": 11.9, "mean_absolute_difference_in_changes_between_members_as_percent_of_their_mean_size": 9.5}, "LDA against r²SCAN+rVV10": {"on_each_member's_sign": {"agree": 7, "disagree": 0}, "on_each_pair's_order": {"agree": 21, "disagree": 0}, "mean_difference": 2.86, "mean_absolute_difference_as_percent_of_the_mean_size": 16.1, "mean_absolute_difference_in_changes_between_members_as_percent_of_their_mean_size": 9.4}}}, {"quantity": "the wurtzite phase's C33, in GPa", "methods_and_checks": ["DFT, for one domain at 0 K, from structures that the learned potential PET-MAD proposed. Each functional has its own relaxations. Against measurements, the stiffness of stress-free cells in r²SCAN+rVV10 had errors of −16 to +14% (19 values) in AlN and its alloys."], "members": [{"member": "-3%", "r²SCAN+rVV10": 259.0, "r²SCAN": 259.0, "PBEsol": 240.0, "LDA": 249.0}, {"member": "-2%", "r²SCAN+rVV10": 244.0, "r²SCAN": 243.0, "PBEsol": 224.0, "LDA": 233.0}, {"member": "-1%", "r²SCAN+rVV10": 229.0, "r²SCAN": 228.0, "PBEsol": 209.0, "LDA": 218.0}, {"member": "0%", "r²SCAN+rVV10": 213.0, "r²SCAN": 213.0, "PBEsol": 193.0, "LDA": 203.0}, {"member": "1%", "r²SCAN+rVV10": 198.0, "r²SCAN": 197.0, "PBEsol": 177.0, "LDA": 185.0}, {"member": "2%", "r²SCAN+rVV10": 179.0, "r²SCAN": 180.0, "PBEsol": 159.0, "LDA": 167.0}, {"member": "3%", "r²SCAN+rVV10": 162.0, "r²SCAN": 161.0, "PBEsol": 147.0, "LDA": 156.0}], "agreement": {"margin": 1.5, "all methods": {"on_each_member's_sign": {"agree": 7, "disagree": 0}, "on_each_pair's_order": {"agree": 21, "disagree": 0}}, "r²SCAN against r²SCAN+rVV10": {"on_each_member's_sign": {"agree": 7, "disagree": 0}, "on_each_pair's_order": {"agree": 21, "disagree": 0}, "mean_difference": -0.429, "mean_absolute_difference_as_percent_of_the_mean_size": 0.3, "mean_absolute_difference_in_changes_between_members_as_percent_of_their_mean_size": 2.0}, "PBEsol against r²SCAN+rVV10": {"on_each_member's_sign": {"agree": 7, "disagree": 0}, "on_each_pair's_order": {"agree": 21, "disagree": 0}, "mean_difference": -19.3, "mean_absolute_difference_as_percent_of_the_mean_size": 9.1, "mean_absolute_difference_in_changes_between_members_as_percent_of_their_mean_size": 4.4}, "LDA against r²SCAN+rVV10": {"on_each_member's_sign": {"agree": 7, "disagree": 0}, "on_each_pair's_order": {"agree": 21, "disagree": 0}, "mean_difference": -10.4, "mean_absolute_difference_as_percent_of_the_mean_size": 4.9, "mean_absolute_difference_in_changes_between_members_as_percent_of_their_mean_size": 5.8}}}]}